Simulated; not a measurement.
{"material": "amorphous SiO₂/largely crystalline HfO₂ with an oxide layer of 75% La and 25% Dy", "family": "dipole layers between amorphous silica and largely crystalline hafnia", "design": {"dopant": "La", "codopant": "Dy", "share": 25}, "added_cations_1e14_per_cm2": {"Dy": 1.81, "La": 5.44}, "method": "Learned potentials made this structure. NEP89 quenched the two films, and PET-MAD relaxed them, and then, with every mass set to 25 u, melted the middle of the stack at 5000 K, held it at 3200 K for 4.5 ps, cooled it to 1400 K in 9 ps and then to 100 K, and relaxed it. r²SCAN in our DFT code at 500 eV (PAW, Γ point, dipole correction) then relaxed it for up to 12 steps, towards 0.12 eV/Å. Atoms tagged 0 stayed where the potentials put them, and those tagged 2 moved as one body. The undoped stacks' and crystalline oxides' values were calculated beforehand in our DFT code, with the same PAW files. A threshold shift is the vacuum step of a blank, which is the same stack with a layer of HfO₂, less this stack's. The learned potential is poor for open 4f shells, so it melted Y in place of Dy, and only the DFT relaxation tells the two apart. There Dy is trivalent, with its 4f electrons held in the core, so their levels are left out of the gap.", "check_against_measurements": "This method missed its check: for six elements, differences between mean shifts were 0.32 V off, where 0.25 was allowed and predicting no change gives 0.44. That supports a large change's direction, and not its size. The other quantities are unchecked. Measured with Dy alone, in other stacks: about −0.25 V from a 1 nm cap, of which an unknown share reached the interface (Van Elshocht et al., Journal of Vacuum Science and Technology B 27, 209, 2009).", "limits": "There is no silicon channel, gate metal or fixed charge, and the layer was put at the interface by hand. The potentials have no explicit long-range electrostatics. PET-MAD's energies favour large dipoles more than r²SCAN's do, so it probably exaggerates differences between layers. The slab's free faces can set its gap. The melt's height is fixed by an assumed volume for each oxide, which the added thickness mostly repeats.", "note": "This is one small glass. Its step scatters from glass to glass by 0.6 to 1.2 V, depending on the layer, so only the mean of many is a prediction. A state's shares are as our DFT code divides it among the atoms, and another division would give other shares.", "caution": "Some of these results are doubtful; see the notes after them.", "zero_of_the_shifts": "The blank only adds HfO₂ to HfO₂, which should shift nothing, yet its vacuum step lies 0.26 ± 0.05 V from that of the stack with no layer, for an unknown cause. So the zero of these shifts is unsure by about that much, and those from the blank were mostly more negative than the measured ones.", "threshold_shift_of_all_cells_V": {"mean": -0.62, "standard_error": 0.06, "cells": 127, "mean_from_the_stack_with_no_layer": -0.359}, "r2SCAN": {"vacuum_step_hafnia_less_silica_eV": -1.649, "slab_gap_eV": 4.149, "highest_filled_state_shares": {"O": 0.94, "Si": 0.02, "Hf": 0.02, "La": 0.02, "Dy": 0.0}, "lowest_empty_state_shares": {"O": 0.4, "Si": 0.0, "Hf": 0.58, "La": 0.02, "Dy": 0.0}, "threshold_shift_V": 0.651, "largest_force_left_eV_per_angstrom": 0.663, "dopants": {"Dy": {"effective_coordination_number": 5.93, "oxygen_bond_angstrom": 2.318, "share_of_its_oxygens_on_Si": 0.55, "share_of_its_oxygens_on_Hf": 0.45}, "La": {"effective_coordination_number": 4.86, "oxygen_bond_angstrom": 2.396, "share_of_its_oxygens_on_Si": 0.5, "share_of_its_oxygens_on_Hf": 0.69}}, "Si_O_Si_bridges": 39, "oxygens_on_one_Si": 18, "O_O_bonds": 0}, "structure_from_the_learned_potentials": {"cell_angstrom": [10.5, 10.5, 29.0], "elements": "O O Si Si Si Si O Si O O O Si O O O O O O O O Si Si Si Si O O O O O O O Si O O O O O O Si O Si O O O Si Si Si Si O O Si Si Si O O O Si O O O O O O Si Si Si O O O O O O Hf O O O Hf O Hf O O Hf Hf O Hf O O O O Hf O Hf Hf O O O O O O O O O O O O O O O O Hf O O Hf Hf O Hf O O O O Hf Hf Hf O Hf Hf Hf Hf O O O O O O Hf O O O O Hf Hf O O Hf O La O O O Dy O O Dy La La O O La O La O O O La", "tags": "01000011111001110101001001000010001001101101101111101111101100010011000011211122222122212221112211222121211111121222211212121221121122211211212111111111111111111111", "positions_angstrom": [[1.488, 1.186, 6.815], [3.829, 1.496, 9.792], [5.208, 3.607, 6.159], [2.001, 6.512, 8.38], [0.108, 1.765, 7.51], [2.524, 10.424, 6.589], [9.025, 0.626, 16.264], [9.702, 1.262, 13.357], [2.586, 3.478, 10.894], [1.763, 8.282, 12.193], [8.223, 0.645, 13.687], [10.142, 4.735, 7.81], [2.964, 9.984, 8.108], [4.77, 6.098, 15.311], [4.79, 9.532, 10.036], [2.441, 7.46, 15.823], [0.076, 7.246, 5.016], [6.422, 4.076, 16.16], [6.92, 10.474, 6.028], [5.663, 10.219, 12.4], [5.449, 0.636, 6.362], [6.545, 5.991, 6.301], [3.658, 4.723, 11.182], [3.738, 6.014, 6.024], [5.057, 3.62, 7.776], [6.493, 3.766, 9.9], [7.717, 6.801, 5.545], [5.443, 2.107, 5.682], [2.614, 6.814, 5.192], [1.752, 9.341, 5.657], [2.208, 7.222, 9.788], [5.653, 4.68, 8.839], [9.348, 0.839, 7.0], [1.266, 7.563, 7.384], [9.081, 7.561, 9.589], [9.539, 5.99, 6.989], [3.376, 6.123, 7.609], [9.917, 9.997, 10.03], [9.314, 6.136, 10.354], [9.103, 8.836, 6.13], [5.914, 9.181, 11.19], [0.085, 1.834, 9.121], [10.342, 3.314, 7.029], [9.626, 1.572, 11.683], [7.162, 6.857, 12.556], [9.23, 7.217, 5.945], [2.847, 1.888, 11.038], [4.338, 1.753, 16.025], [4.411, 5.211, 9.828], [9.277, 4.897, 9.258], [0.002, 0.936, 10.473], [4.172, 0.146, 8.987], [1.683, 6.959, 11.321], [9.719, 2.684, 14.195], [0.227, 6.23, 11.153], [4.599, 8.178, 16.993], [4.078, 7.527, 15.575], [7.96, 9.428, 8.225], [1.56, 0.881, 10.958], [7.44, 9.493, 10.69], [6.523, 4.466, 5.733], [3.907, 4.44, 5.596], [3.986, 0.092, 5.842], [8.617, 9.096, 9.651], [1.427, 7.761, 5.767], [8.323, 10.082, 6.798], [6.722, 5.677, 13.573], [5.965, 7.621, 11.688], [5.176, 6.732, 5.834], [1.083, 5.178, 8.42], [6.45, 5.825, 7.952], [5.37, 0.556, 7.981], [7.37, 1.5, 19.835], [4.688, 4.161, 12.308], [7.493, 4.22, 22.162], [4.176, 10.487, 18.309], [5.822, 9.381, 18.119], [10.345, 8.093, 16.762], [7.494, 8.001, 23.541], [0.499, 6.755, 21.96], [3.994, 4.226, 22.172], [5.744, 5.337, 22.445], [3.992, 8.004, 23.547], [5.689, 7.982, 19.521], [5.744, 0.093, 22.454], [0.494, 4.225, 22.171], [9.244, 1.455, 23.934], [7.706, 7.931, 13.669], [2.243, 1.46, 23.941], [3.994, 2.756, 23.565], [5.744, 1.457, 23.931], [9.219, 4.582, 18.423], [7.387, 6.836, 19.868], [2.31, 5.513, 20.319], [2.244, 9.152, 23.978], [2.244, 3.905, 23.984], [9.334, 5.166, 16.486], [8.664, 8.223, 19.179], [9.24, 3.901, 23.983], [0.497, 9.479, 22.161], [3.986, 1.507, 21.978], [7.409, 0.144, 18.375], [2.242, 6.71, 23.925], [0.534, 5.79, 18.334], [7.492, 1.503, 21.976], [4.527, 2.476, 17.516], [1.78, 4.42, 16.584], [5.754, 5.524, 20.33], [5.632, 2.755, 19.798], [5.338, 4.331, 14.299], [5.773, 0.253, 20.351], [3.982, 6.755, 21.961], [9.065, 9.623, 17.429], [0.496, 8.002, 23.546], [5.746, 9.148, 23.973], [2.244, 0.098, 22.459], [7.494, 9.475, 22.155], [0.685, 5.479, 14.403], [7.798, 3.066, 18.479], [3.992, 9.48, 22.162], [4.061, 1.392, 19.748], [0.494, 2.756, 23.566], [5.786, 4.049, 18.202], [9.245, 6.705, 23.913], [0.618, 1.358, 19.785], [9.244, 5.336, 22.445], [2.243, 5.342, 22.45], [3.988, 6.651, 19.805], [7.275, 5.683, 18.184], [5.747, 3.902, 23.984], [8.151, 6.115, 11.488], [2.268, 0.276, 20.369], [5.742, 6.708, 23.912], [0.496, 1.507, 21.979], [7.494, 2.754, 23.562], [0.345, 10.339, 18.442], [9.236, 0.773, 20.355], [9.242, 9.146, 23.971], [4.011, 5.157, 18.367], [0.729, 6.231, 16.173], [9.245, 0.092, 22.454], [2.63, 7.959, 19.119], [7.492, 6.749, 21.958], [2.038, 4.345, 18.582], [2.748, 5.847, 11.899], [7.502, 6.464, 15.79], [7.242, 8.757, 16.583], [0.633, 0.58, 13.667], [3.953, 3.01, 15.007], [7.848, 2.273, 15.463], [3.586, 1.534, 12.405], [4.46, 8.665, 14.476], [6.61, 9.76, 14.378], [2.291, 9.494, 17.281], [1.458, 3.449, 14.464], [9.083, 5.588, 20.229], [5.774, 1.0, 15.666], [2.698, 10.01, 13.302], [0.106, 3.171, 18.871], [6.244, 2.306, 11.607], [2.445, 2.588, 19.441], [6.633, 2.932, 13.686], [3.07, 0.73, 15.826], [0.422, 7.62, 19.774]]}, "structure_after_r2SCAN": {"cell_angstrom": [10.5, 10.5, 29.0], "elements": "O O Si Si Si Si O Si O O O Si O O O O O O O O Si Si Si Si O O O O O O O Si O O O O O O Si O Si O O O Si Si Si Si O O Si Si Si O O O Si O O O O O O Si Si Si O O O O O O Hf O O O Hf O Hf O O Hf Hf O Hf O O O O Hf O Hf Hf O O O O O O O O O O O O O O O O Hf O O Hf Hf O Hf O O O O Hf Hf Hf O Hf Hf Hf Hf O O O O O O Hf O O O O Hf Hf O O Hf O La O O O Dy O O Dy La La O O La O La O O O La", "tags": "01000011111001110101001001000010001001101101101111101111101100010011000011211122222122212221112211222121211111121222211212121221121122211211212111111111111111111111", "positions_angstrom": [[1.488, 1.186, 6.815], [3.994, 1.364, 10.043], [5.208, 3.607, 6.159], [2.001, 6.512, 8.38], [0.108, 1.765, 7.51], [2.524, 10.424, 6.589], [8.394, 0.083, 15.618], [9.516, 1.019, 13.18], [2.51, 3.367, 10.63], [1.758, 8.052, 12.26], [7.955, 0.569, 13.133], [10.142, 4.735, 7.81], [2.964, 9.984, 8.108], [4.576, 5.945, 15.017], [4.757, 9.389, 9.875], [2.217, 7.162, 15.762], [0.076, 7.246, 5.016], [6.2, 3.932, 15.926], [6.92, 10.474, 6.028], [5.348, 9.976, 12.358], [5.449, 0.636, 6.362], [6.545, 5.991, 6.301], [3.601, 4.549, 11.046], [3.738, 6.014, 6.024], [5.057, 3.62, 7.776], [6.546, 3.774, 9.854], [7.717, 6.801, 5.545], [5.443, 2.107, 5.682], [2.614, 6.814, 5.192], [1.752, 9.341, 5.657], [2.198, 7.175, 9.811], [5.653, 4.68, 8.839], [9.348, 0.839, 7.0], [1.266, 7.563, 7.384], [9.017, 7.524, 9.583], [9.539, 5.99, 6.989], [3.376, 6.123, 7.609], [9.831, 9.949, 10.06], [9.277, 6.081, 10.304], [9.103, 8.836, 6.13], [5.779, 9.054, 11.099], [0.014, 1.832, 9.104], [10.342, 3.314, 7.029], [9.702, 1.625, 11.584], [7.031, 6.755, 12.377], [9.23, 7.217, 5.945], [2.743, 1.82, 11.014], [4.121, 1.656, 15.794], [4.4, 5.177, 9.79], [9.246, 4.846, 9.217], [0.005, 0.866, 10.396], [4.172, 0.146, 8.987], [1.658, 6.789, 11.314], [9.574, 2.326, 14.183], [0.183, 6.137, 11.096], [4.359, 7.542, 17.205], [3.875, 7.255, 15.615], [7.96, 9.428, 8.225], [1.59, 0.7, 10.689], [7.329, 9.436, 10.682], [6.523, 4.466, 5.733], [3.907, 4.44, 5.596], [3.986, 0.092, 5.842], [8.539, 9.052, 9.665], [1.427, 7.761, 5.767], [8.323, 10.082, 6.798], [6.552, 5.571, 13.359], [5.846, 7.464, 11.478], [5.176, 6.732, 5.834], [1.083, 5.178, 8.42], [6.45, 5.825, 7.952], [5.37, 0.556, 7.981], [7.235, 1.281, 19.387], [4.621, 3.864, 12.103], [7.335, 3.996, 21.699], [4.059, 10.284, 17.854], [5.672, 9.146, 17.952], [9.768, 7.626, 16.179], [7.336, 7.776, 23.078], [0.341, 6.53, 21.496], [3.836, 4.001, 21.708], [5.586, 5.112, 21.982], [3.834, 7.779, 23.083], [5.579, 7.824, 19.439], [5.586, -0.132, 21.99], [0.336, 4.0, 21.708], [9.085, 1.231, 23.47], [7.551, 7.838, 13.481], [2.085, 1.235, 23.478], [3.835, 2.531, 23.102], [5.586, 1.233, 23.468], [9.073, 4.317, 18.02], [7.241, 6.615, 19.459], [2.162, 5.363, 19.859], [2.086, 8.928, 23.514], [2.086, 3.68, 23.521], [9.156, 4.717, 16.081], [8.458, 8.02, 18.754], [9.082, 3.676, 23.52], [0.338, 9.254, 21.698], [3.828, 1.282, 21.515], [7.281, -0.084, 17.974], [2.084, 6.485, 23.461], [0.341, 5.532, 17.918], [7.334, 1.278, 21.513], [4.248, 2.316, 17.322], [1.592, 4.134, 16.208], [5.584, 5.273, 19.818], [5.525, 2.545, 19.464], [5.183, 4.202, 14.078], [5.608, 0.024, 19.869], [3.824, 6.53, 21.497], [8.825, 9.287, 16.97], [0.338, 7.778, 23.082], [5.588, 8.924, 23.51], [2.086, -0.126, 21.995], [7.336, 9.25, 21.691], [0.534, 5.179, 13.99], [7.649, 2.785, 17.996], [3.834, 9.255, 21.698], [3.897, 1.248, 19.28], [0.336, 2.531, 23.102], [5.604, 3.925, 17.94], [9.087, 6.481, 23.45], [0.444, 1.114, 19.327], [9.086, 5.111, 21.982], [2.085, 5.118, 21.986], [3.814, 6.571, 19.244], [7.182, 5.448, 17.813], [5.589, 3.677, 23.52], [8.097, 6.008, 11.408], [2.101, 0.045, 19.854], [5.584, 6.484, 23.448], [0.337, 1.283, 21.515], [7.336, 2.529, 23.098], [0.091, 10.141, 17.856], [9.088, 0.517, 19.919], [9.084, 8.921, 23.508], [3.812, 4.976, 17.928], [0.535, 5.896, 15.733], [9.087, -0.132, 21.991], [2.354, 7.885, 18.893], [7.334, 6.524, 21.494], [1.893, 4.12, 18.186], [2.711, 5.639, 11.828], [7.466, 6.299, 15.491], [6.884, 8.45, 16.369], [0.361, 0.184, 13.455], [3.799, 2.94, 14.823], [7.644, 2.181, 15.313], [2.972, 1.622, 12.561], [4.184, 8.662, 14.822], [6.561, 9.689, 14.298], [2.171, 9.336, 16.98], [1.365, 3.09, 14.098], [8.943, 5.368, 19.827], [5.549, 0.946, 15.412], [2.606, 9.858, 13.231], [-0.057, 2.892, 18.425], [6.556, 2.195, 11.452], [2.245, 2.404, 19.147], [6.62, 2.896, 13.538], [2.785, 0.722, 15.592], [0.22, 7.336, 19.362]]}, "notes_on_the_results": {"known_limit": "Where our DFT code holds a lanthanide's 4f shell in the core, it uses pslibrary's PAW files with an added f projector. That projector was set by agreement with VASP, so a repeat in VASP isn't wholly independent. "}, "run_times": ["melt and quench of 2 cells with the learned potential PET-MAD, 64 runs (164 atoms): 2,838 to 6,521 s each on 4 vCPUs (AMD EPYC, Intel Xeon).", "r²SCAN relaxation in our DFT code, 127 runs (164 atoms): 148 to 838 s each on 16 vCPUs (AMD EPYC, Intel Xeon).", "HSE06 single point in our DFT code, 4 runs (164 atoms): 502 to 893 s each on 16 vCPUs (AMD EPYC, Intel Xeon)."]}